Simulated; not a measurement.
{"formula": "Ca2ZnMoO6", "space_group": "P2_1/c", "property": "band gap", "method": {"name": "HSE06, without phonons or spin–orbit coupling, but for the values that name the coupling", "program": "dft", "known_error": "In our tests on 25 oxides of early transition metals to which it gave 2 to 4 eV, HSE06 missed the measured gap, mostly an edge of absorption, by 0.4 eV on average, and was usually too wide."}, "notes": ["Coordinates of k are in the reciprocal axes of the conventional cell."], "values": {"band_gap_eV": 3.76, "gap_type": "indirect, but nearly direct", "valence_top_at": "zone-boundary point k = (0.5, 0, 0)", "conduction_bottom_at": "Γ", "least_direct_gap_eV": 3.78, "least_direct_gap_at": "zone-boundary point k = (0.5, 0, 0)", "band_gap_with_spin_orbit_eV": 3.75}, "structure": {"cell": {"a": 5.393, "b": 5.59, "c": 9.36, "beta": 124.9}, "sites": [["Ca", "4e", 0.2341, 0.0569, 0.7476], ["Zn", "2a", 0, 0, 0], ["Mo", "2d", 0.5, 0, 0.5], ["O", "4e", 0.1667, 0.1906, 0.4546], ["O", "4e", 0.2618, 0.716, 0.4483], ["O", "4e", 0.3533, 0.03, 0.2599]], "relaxed_in": "r²SCAN", "starting_structure": "a calculated one from the Alexandria database"}, "ground_state": {"method": "r²SCAN", "program": "dft", "energy_above_hull_meV_per_atom": 33, "band_gap_eV": 2.65, "magnetic_order": "none"}, "notes_on_the_results": {"notes": ["The gap with spin–orbit coupling is HSE06's, less the 0.01 eV that the coupling takes from the gap in r²SCAN on this structure."]}, "run_times": {"this_property": ["HSE06 single point with band energies (20 atoms, 54 k-points, bands at 8 k-points): 39 s on 16 vCPUs (AMD EPYC).", "r²SCAN+SOC single point with band energies (20 atoms, 36 k-points, with a search for the band edges over many further k-points): 22 s on 16 vCPUs (AMD EPYC).", "Together these used 16 vCPU-minutes.", "Of these, the runs added for a study of the band edges with spin–orbit coupling (methods run: r²SCAN+SOC) used 5.9 vCPU-minutes.", "A calculation may also rest on runs that weren't added for it."]}}